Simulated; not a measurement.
{"formula": "CsAuI4O12", "space_group": "P-1", "property": "relaxed structure and formation energy", "method": {"name": "r²SCAN", "program": "dft", "known_error": "On oxides and halides in our tests, it missed measured formation enthalpies by 0.07 eV per atom and volumes by 1% on average. Its competing phases and elements may have used any of our builds. Put on one zero, their energies agreed within 0.13 meV per atom in nine of ten, but about one magnetic run in fifty ended in another state."}, "notes": ["A learned potential took the relaxation's first steps, and DFT finished it. No distortion of lower symmetry was looked for, except any that an order of spins or orbitals brings, so the crystal may be unstable against one.", "The values with spin–orbit coupling rest on a further run, with no atom moved. All the others leave it out.", "The hull is built from a list of measured and predicted phases of these elements, in the same method. Most of those were relaxed by a learned potential and then loosely by DFT, which in a few left the potential's cell as it was.", "In our tests the cohesive energies of 22 transition metals missed by 0.4 eV per atom on average, and a compound carries its elements' errors in proportion.", "A label such as I1 counts that element's sites, in the structure's order.", "The formation energy is relative to bcc Cs, fcc Au, solid I₂ and O₂ molecules.", "In our tests on compounds of Rh, Ir, Pd, Pt or Au with oxygen or a halogen, the gap in r²SCAN was typically 30 to 50% narrower than HSE06's, which may itself be too wide."], "values": {"formation_energy_eV_per_atom": -0.459, "energy_above_hull_meV_per_atom": 0, "cohesive_energy_eV_per_atom": 2.86, "band_gap_eV": 2.37, "gap_is_direct": false, "least_direct_gap_eV": 2.42, "density_g_per_cm3": 5.48, "volume_Å3_per_atom": 17.32, "magnetic_order": "none", "formation_energy_with_spin_orbit_eV_per_atom": -0.451, "band_gap_with_spin_orbit_eV": 2.38, "least_direct_gap_with_spin_orbit_eV": 2.43, "dimensions_of_bonding": 3, "is_polar": false, "nearest_neighbours_Å": {"I–O": 1.78, "Au–O": 1.99, "Cs–O": 3.06}, "neighbours": {"Cs": "10 O at 3.06 to 3.41 Å [1 more O at 3.75 Å]", "Au": "4 O (2 at 1.99 and 2 at 2.00 Å) [AuO₄ square, angles 86 to 97°]", "I1 and I4": "3 O at 1.78 to 1.91 Å [IO₃ trigonal pyramid]", "I2 and I3": "4 O (3 at 1.80 to 1.94 and 1 at 2.34 to 2.37 Å) [IO₃ trigonal pyramid]", "O1": "1 I at 1.78 Å and 2 Cs at 3.16 and 3.24 Å", "O2": "2 I at 1.81 and 2.37 Å (136° apart) and 1 Cs at 3.25 Å", "O3": "2 I at 1.82 and 2.34 Å (127° apart)", "O4, O7 and O11": "1 I at 1.79 to 1.80 Å and 1 Cs at 3.09 to 3.41 Å", "O5": "1 I at 1.91 Å, 1 Au at 2.00 Å (I–O–Au 117°) and 2 Cs at 3.24 and 3.31 Å", "O6 and O10": "1 I at 1.89 to 1.92 Å, 1 Au at 1.99 Å (I–O–Au 123 to 130°) and 1 Cs at 3.06 to 3.07 Å", "O8 and O9": "1 I at 1.80 to 1.82 Å", "O12": "1 I at 1.94 Å and 1 Au at 2.00 Å (I–O–Au 127°)"}, "shortest_distances_of_other_pairs_Å": {"Cs–Au": 3.78}, "lowest_mixture_of_other_formulas": [{"formula": "Cs2I4O11", "space_group": "P2_1/c", "share_of_atoms": 0.472, "formation_energy_eV_per_atom": -0.713, "structure_is_from": "the Materials Project"}, {"formula": "AuO(IO3)", "space_group": "Pnma", "share_of_atoms": 0.333, "formation_energy_eV_per_atom": -0.19, "structure_is_by_analogy": true}, {"formula": "I2O5", "space_group": "P2_1/c", "share_of_atoms": 0.194, "formation_energy_eV_per_atom": -0.221, "structure_is_from": "the Materials Project"}], "energy_above_that_mixture_meV_per_atom": -16}, "measured": ["Measured at an unlisted temperature: a = 7.710 Å, b = 7.889 Å, c = 10.894 Å, α = 75.99°, β = 72.54° and γ = 85.43° (Huang et al., Inorganic Chemistry, 2013; COD 4336344). The relaxed volume is 1.7% larger. In the measured cell, the relaxed fractional coordinates put every atom within 0.09 Å of its measured place.", "Measured on CsAu(IO3)4 (C2): band gap 2.6 eV.", "Measured: volume 17.04 Å³/atom (293 K, diffraction)."], "structure": {"cell": {"a": 7.753, "b": 7.965, "c": 10.977, "alpha": 75.13, "beta": 72.15, "gamma": 84.69}, "sites": [["Cs", "2i", 0.0529, 0.1813, 0.1428], ["Au", "2i", 0.4301, 0.9513, 0.7886], ["I", "2i", 0.2426, 0.3471, 0.7488], ["I", "2i", 0.2314, 0.7932, 0.4667], ["I", "2i", 0.2857, 0.287, 0.4145], ["I", "2i", 0.3374, 0.661, 0.1008], ["O", "2i", 0.047, 0.4127, 0.8631], ["O", "2i", 0.0581, 0.3125, 0.3991], ["O", "2i", 0.1368, 0.3215, 0.6276], ["O", "2i", 0.1782, 0.9815, 0.5342], ["O", "2i", 0.2222, 0.1097, 0.845], ["O", "2i", 0.3008, 0.7591, 0.9342], ["O", "2i", 0.2933, 0.8493, 0.1666], ["O", "2i", 0.3086, 0.6532, 0.5971], ["O", "2i", 0.3444, 0.5143, 0.3404], ["O", "2i", 0.3632, 0.2126, 0.2526], ["O", "2i", 0.4194, 0.3533, 0.9442], ["O", "2i", 0.4817, 0.8569, 0.3724]], "relaxed_in": "r²SCAN", "before_relaxation": {"source": "a measured one from the Crystallography Open Database", "space_group": "P-1", "cell": {"a": 7.71, "b": 7.889, "c": 10.894, "alpha": 75.99, "beta": 72.54, "gamma": 85.43}, "sites": [["Cs", "2i", 0.0549, 0.1771, 0.1455], ["Au", "2i", 0.4268, 0.9523, 0.7879], ["I", "2i", 0.2376, 0.3478, 0.7537], ["I", "2i", 0.238, 0.7919, 0.4678], ["I", "2i", 0.287, 0.2909, 0.4129], ["I", "2i", 0.3378, 0.6621, 0.0964], ["O", "2i", 0.0438, 0.4142, 0.8706], ["O", "2i", 0.0611, 0.3148, 0.396], ["O", "2i", 0.1327, 0.3234, 0.6317], ["O", "2i", 0.181, 0.9839, 0.5335], ["O", "2i", 0.2198, 0.1087, 0.848], ["O", "2i", 0.2963, 0.7604, 0.9317], ["O", "2i", 0.2972, 0.852, 0.1633], ["O", "2i", 0.3139, 0.6571, 0.5998], ["O", "2i", 0.3494, 0.5172, 0.3386], ["O", "2i", 0.3686, 0.2123, 0.2531], ["O", "2i", 0.4188, 0.3543, 0.9503], ["O", "2i", 0.4853, 0.8565, 0.373]]}}, "notes_on_the_results": {"notes": ["Through its 4 O, Au shares corners with 4 I. Through its 3 to 4 O, each I shares corners with 1 Au and 0 to 2 I (I–O–I 127 to 136°). That count leaves out Cs.", "Another structure of this formula, a measured one (COD 4336343) in space group C2, lies 5 meV per atom above the crystal, which counts as a tie, and has nearly the same volume.", "The relaxed crystal is itself among the listed phases, one from the Materials Project, and the Materials Project or the COD lists a sample in its space group.", "No moments survive from a start with parallel spins.", "The band gap is indirect, from a point near k = (0.46, −0.38, 0.26) to the zone-boundary point k = (0, 0.5, 0.5). The least direct gap lies at a point near k = (0.41, −0.42, 0.18). Here k is in the reciprocal axes of the conventional cell."]}, "run_times": {"relaxation_and_ground_state": ["The learned potential PET-MAD, first guess at the structure, which DFT may not use (36 atoms): 22 s on 4 vCPUs (AMD EPYC).", "r²SCAN single point, 2 runs (36 atoms): 16 s (18 k-points, spin-polarised) and 26 s (72 k-points) on 16 vCPUs (AMD EPYC).", "r²SCAN single point (36 atoms, 12 k-points): 22 s on 4 vCPUs (AMD EPYC).", "r²SCAN relaxation (36 atoms, 18 k-points, 9 steps): 33 s on 16 vCPUs (AMD EPYC).", "r²SCAN single point with band energies, 4 runs (36 atoms, 18 k-points): from 18 s (bands at 15 k-points) to 36 s (bands at 86 k-points) on 16 vCPUs (AMD EPYC), summing to 96 s.", "r²SCAN+SOC single point with band energies (36 atoms, 12 k-points, bands at 15 k-points): 37 s on 16 vCPUs (AMD EPYC).", "Together these used 58 vCPU-minutes."]}}